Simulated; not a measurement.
{"formula": "La2Au3Sn6", "space_group": "Cmcm", "property": "Mössbauer parameters", "of": {"nucleus": "197Au"}, "method": {"name": "r²SCAN", "program": "dft", "known_error": "Those of linear gold(I) were 11 to 38% too small, and those of square-planar gold(III) up to 1.9 mm/s off, most of all where the measured one is near zero."}, "notes": ["Spin–orbit coupling is left out, which can move the gradients at and beside Au and Sn. In our tests it moved some heavy elements' by next to nothing, and Bi's in Bi₂Se₃ by over half.", "The line was fitted to shifts from −1.47 to +2.45 mm/s, so one outside that range may be further off."], "caution": "Some of these results are doubtful; see the notes after them.", "structure": {"cell": {"a": 6.577, "b": 26.308, "c": 6.543}, "sites": [["La", "4c", 0, 0.0944, 0.25], ["La", "4c", 0, 0.404, 0.25], ["Au", "4c", 0, 0.8489, 0.25], ["Au", "8e", 0.2786, 0, 0], ["Sn", "4c", 0, 0.5694, 0.25], ["Sn", "4c", 0, 0.9517, 0.25], ["Sn", "16h", 0.2264, 0.3043, 0.5237]], "relaxed_in": "r²SCAN", "starting_structure": "a guess, made by putting other elements into another crystal's structure, and relaxing or resizing it with learned potentials"}, "values": {"sites": {"Au1": {"isomer_shift_mm_per_s": null, "quadrupole_splitting_mm_per_s": -0.52, "Vzz_1e21_V_per_m2": -4.88, "asymmetry": 0.03, "Vzz_axis": "along b (towards a neighbouring Sn)"}, "Au2": {"isomer_shift_mm_per_s": null, "quadrupole_splitting_mm_per_s": 0.78, "Vzz_1e21_V_per_m2": 7.28, "asymmetry": 0.23, "Vzz_axis": "at 60° to its shortest bond (to Sn)"}}}, "ground_state": {"method": "r²SCAN", "program": "dft", "energy_above_hull_meV_per_atom": 0, "magnetic_order": "none"}, "notes_on_the_results": {"notes": ["The parameters are for atoms at rest. Velocities are for the γ ray of 77.3 keV. The splitting has the sign of eQVzz, for the ground level's tabulated quadrupole moment Q of +547 mb (Stone, IAEA, INDC(NDS)-0833, 2021). A site's number counts its element's sites in the structure's order.", "At Au1 the isomer shift comes out as +2.58 mm/s.", "At Au1, a coarser mesh of k-points changes the quadrupole splitting by 0.03 mm/s.", "At Au2 the isomer shift comes out as +2.66 mm/s.", "By Löwdin's projections in the DFT code, Au1's d orbitals hold 9.60 electrons, and dxy + dx²−y² − (dxz + dyz)/2 − dz² is −0.06, with z along the axis of Vzz; Au2's d orbitals hold 9.63 electrons, and dxy + dx²−y² − (dxz + dyz)/2 − dz² is −0.02, with z along the axis of Vzz. These counts move charge from anions to cations, so they compare only between sites with like neighbours, and to about 0.03 electron. A positive imbalance makes Vzz more positive, but uneven p orbitals, which aren't counted, often outweigh it.", "The isomer shift is against a source in Pt, from the density at the nucleus by a straight line that is fitted to the measured shifts of 12 sites. It misses those by nearly a fifth of their range, so the shift isn't given as a value."]}, "run_times": {"this_property": ["r²SCAN single point with electric field gradients (22 atoms, 360 k-points): 50 s on 16 vCPUs (Intel Xeon).", "r²SCAN single point with electric field gradients on a coarser k-mesh as a check (22 atoms, 160 k-points): 4.0 min on 4 vCPUs (Intel Xeon).", "r²SCAN single point (22 atoms, 160 k-points): 25 s on 16 vCPUs (AMD EPYC).", "Together these used 36 vCPU-minutes."]}}